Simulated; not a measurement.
{"formula": "MgTiMoO6", "space_group": "P4_2nm", "property": "Raman spectrum", "method": {"name": "harmonic modes at Γ, from force constants, Born charges and Raman tensors by perturbation theory in r²SCAN, with Placzek's formula for a powder's areas at 532 nm and 300 K, off resonance", "program": "The DFT code, with our own scripts for the modes, their symmetries and their areas", "known_error": "In our tests on 40 insulators, half of 110 measured Raman lines were met within 1.4%, and nine in ten within 7%; none of those crystals had an imaginary mode at Γ."}, "notes": ["Strongest means of largest area. Widths aren't calculated, and a narrow line may stand taller.", "A mode whose frequency is imaginary or zero has no Raman strength.", "Only a few kinds of bond are examined in naming a mode's motion, so it may also stretch others.", "Polar modes are given at their transverse frequencies, with only the Raman area that is scattered within about 15 cm⁻¹ of those. Their longitudinal and oblique waves scatter at other frequencies, and are left out of the lines, the total and the shares.", "A negative frequency is an imaginary one.", "Stability away from Γ wasn't calculated.", "The remaining notes are on the crystal's structure and ground state.", "The gap in r²SCAN is typically 20 to 30% too narrow, by our tests."], "caution": "Some of these results are doubtful; see the notes after them.", "structure": {"cell": {"a": 4.651, "c": 8.913}, "sites": [["Mg", "2a", 0, 0, 0], ["Ti", "2a", 0, 0, 0.3303], ["Mo", "2a", 0, 0, 0.6665], ["O", "4c", 0.1876, 0.1876, 0.5017], ["O", "4c", 0.2017, 0.2017, 0.8175], ["O", "4c", 0.2065, 0.2065, 0.1747]], "relaxed_in": "r²SCAN", "starting_structure": "a calculated one from the Alexandria database"}, "values": {"lines_allowed_by_symmetry": 34, "strongest_line_cm-1": null, "strongest_line_percent_of_area": null, "strongest_line_efficiency_1e-9_per_cm_per_sr": null, "total_efficiency_1e-9_per_cm_per_sr": null, "lines": [{"frequency_cm-1": -179, "symmetry": "E", "area_percent_of_strongest": null, "kinetic_energy_and_motion": "Ti 46%, Mo 40%"}, {"frequency_cm-1": 119, "symmetry": "E", "area_percent_of_strongest": null, "kinetic_energy_and_motion": "O 54%, Ti 35%"}, {"frequency_cm-1": 135, "symmetry": "B1", "area_percent_of_strongest": null, "kinetic_energy_and_motion": "O 100%"}, {"frequency_cm-1": 166, "symmetry": "B2", "area_percent_of_strongest": null, "kinetic_energy_and_motion": "Mo 47%, Ti 25%"}, {"frequency_cm-1": 180, "symmetry": "E", "area_percent_of_strongest": null, "kinetic_energy_and_motion": "O 43%, Mo 25%, Mg 22%"}, {"frequency_cm-1": 200, "symmetry": "A1", "area_percent_of_strongest": null, "kinetic_energy_and_motion": "O 58%, Ti 35%; stretches Ti–O"}, {"frequency_cm-1": 202, "symmetry": "E", "area_percent_of_strongest": null, "kinetic_energy_and_motion": "O 55%, Mg 32%"}, {"frequency_cm-1": 260, "symmetry": "E", "area_percent_of_strongest": null, "kinetic_energy_and_motion": "O 42%, Ti 24%, Mg 20%"}, {"frequency_cm-1": 288, "symmetry": "B2", "area_percent_of_strongest": null, "kinetic_energy_and_motion": "O 36%, Ti 28%, Mo 27%"}, {"frequency_cm-1": 299, "symmetry": "E", "area_percent_of_strongest": null, "kinetic_energy_and_motion": "Mg 48%, Mo 28%, O 18%"}, {"frequency_cm-1": 318, "symmetry": "E", "area_percent_of_strongest": null, "kinetic_energy_and_motion": "O 83%, Mg 15%"}, {"frequency_cm-1": 322, "symmetry": "B1", "area_percent_of_strongest": null, "kinetic_energy_and_motion": "O 100%"}, {"frequency_cm-1": 357, "symmetry": "A1", "area_percent_of_strongest": null, "kinetic_energy_and_motion": "Mo 48%, Ti 34%, O 18%"}, {"frequency_cm-1": 362, "symmetry": "E", "area_percent_of_strongest": null, "kinetic_energy_and_motion": "Mg 44%, O 22%, Ti 17%"}, {"frequency_cm-1": 388, "symmetry": "B2", "area_percent_of_strongest": null, "kinetic_energy_and_motion": "Mg 58%, O 23%, Ti 18%"}, {"frequency_cm-1": 391, "symmetry": "A1", "area_percent_of_strongest": null, "kinetic_energy_and_motion": "Mg 87%"}, {"frequency_cm-1": 411, "symmetry": "E", "area_percent_of_strongest": null, "kinetic_energy_and_motion": "O 91%"}, {"frequency_cm-1": 418, "symmetry": "E", "area_percent_of_strongest": null, "kinetic_energy_and_motion": "O 87%; stretches Ti–O"}, {"frequency_cm-1": 426, "symmetry": "B1", "area_percent_of_strongest": null, "kinetic_energy_and_motion": "O 100%"}, {"frequency_cm-1": 426, "symmetry": "B2", "area_percent_of_strongest": null, "kinetic_energy_and_motion": "O 86%"}, {"frequency_cm-1": 459, "symmetry": "E", "area_percent_of_strongest": null, "kinetic_energy_and_motion": "O 92%"}, {"frequency_cm-1": 467, "symmetry": "A1", "area_percent_of_strongest": null, "kinetic_energy_and_motion": "O 94%"}, {"frequency_cm-1": 498, "symmetry": "E", "area_percent_of_strongest": null, "kinetic_energy_and_motion": "O 97%; stretches Mo–O"}, {"frequency_cm-1": 513, "symmetry": "B2", "area_percent_of_strongest": null, "kinetic_energy_and_motion": "O 93%; stretches Ti–O"}, {"frequency_cm-1": 530, "symmetry": "A1", "area_percent_of_strongest": null, "kinetic_energy_and_motion": "O 98%"}, {"frequency_cm-1": 547, "symmetry": "E", "area_percent_of_strongest": null, "kinetic_energy_and_motion": "O 75%; stretches Mo–O"}, {"frequency_cm-1": 555, "symmetry": "B2", "area_percent_of_strongest": null, "kinetic_energy_and_motion": "O 90%"}, {"frequency_cm-1": 564, "symmetry": "A1", "area_percent_of_strongest": null, "kinetic_energy_and_motion": "O 94%; stretches Mo–O"}, {"frequency_cm-1": 584, "symmetry": "E", "area_percent_of_strongest": null, "kinetic_energy_and_motion": "O 91%; stretches Mo–O"}, {"frequency_cm-1": 690, "symmetry": "B2", "area_percent_of_strongest": null, "kinetic_energy_and_motion": "O 80%, Ti 15%; stretches Ti–O"}, {"frequency_cm-1": 695, "symmetry": "A1", "area_percent_of_strongest": null, "kinetic_energy_and_motion": "O 97%"}, {"frequency_cm-1": 759, "symmetry": "B2", "area_percent_of_strongest": null, "kinetic_energy_and_motion": "O 85%; stretches Mo–O"}, {"frequency_cm-1": 836, "symmetry": "A1", "area_percent_of_strongest": null, "kinetic_energy_and_motion": "O 100%; stretches Mo–O"}, {"frequency_cm-1": 865, "symmetry": "B2", "area_percent_of_strongest": null, "kinetic_energy_and_motion": "O 95%; stretches Mo–O and Ti–O"}], "optical_modes_by_where_symmetry_allows_them": {"Raman": "3B1 + 9B2", "Raman and infrared": "8A1 + 14E", "neither Raman nor infrared": "3A2"}, "mean_electronic_permittivity": 6.59}, "ground_state": {"method": "r²SCAN", "program": "dft", "energy_above_hull_meV_per_atom": 78, "magnetic_order": "none"}, "notes_on_the_results": {"notes": ["By the unsettled areas, the line of largest area above 50 cm⁻¹, at 119 cm⁻¹ and of symmetry E, has an efficiency of 1540 × 10⁻⁹ per cm and steradian, and 27% of the area of all the transverse lines above 50 cm⁻¹. Together, they have 5736 × 10⁻⁹ per cm and steradian.", "No strongest line or area counts as a value, since the structure is unstable as calculated.", "For the three strongest lines by the unsettled areas, the sites with at least 15% of the kinetic energy are: Ti (35%), O2 (20%) and O3 (20%) in the E line at 119 cm⁻¹; Mo (48%) and Ti (34%) in the A1 line at 357 cm⁻¹; O2 (43%), O3 (35%) and O1 (22%) in the A1 line at 836 cm⁻¹. An element's sites are numbered in the structure's order.", "With a least direct gap of only 1.71 eV in r²SCAN, the Raman strengths are rough, and in our test a gap of 1.2 eV gave ZnO the wrong strongest line. They grow fast as a gap narrows, so any error in the gap shows in them, and a laser of 2.33 eV that is near the real gap, or above it, gives other strengths, by resonance.", "An imaginary frequency means that in r²SCAN the crystal would distort along that vibration. Moving the atoms along the vibration at 179i cm⁻¹ would lower the space group to Cm or Pc, or further, depending on how its components are combined."]}, "run_times": {"this_property": ["r²SCAN DFPT Γ-point phonons, permittivity and Born charges with their ground state (18 atoms, 72 k-points, further k-points of its own for the field's response): 94 s on 16 vCPUs (Intel Xeon).", "r²SCAN DFPT Raman tensors and χ⁽²⁾ with their ground state (18 atoms, 75 k-points, further k-points of its own for the field's response): 38 s on 16 vCPUs (Intel Xeon).", "Together these used 35 vCPU-minutes."]}}